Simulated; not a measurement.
{"series": "added HCl, on Si(110), with one H on each top Si atom", "what_changes": "the coverage", "about": "These values are gathered from the members' own records, and the series may have further members that aren't given here. A pair of members is compared in the methods that have both. The methods disagree on it if two put it in opposite orders, each by more than any stated margin, and it's otherwise too close to tell if one is within that margin. Signs are counted likewise. A percentage is null where the mean size is within the margin. Agreement between methods doesn't show that they're right.", "quantities": [{"quantity": "the mean energy of HCl(g) → HCl(surface, split or whole), in eV", "methods_and_checks": ["r²SCAN+rVV10, on the lowest structures that a search on learned potentials and DFT's relaxations found. A mean or a change counts from the starting surface. RPBE, rev-vdW-DF2 and HSE06 are single points on the r²SCAN+rVV10 structures and lattice, and of those only rev-vdW-DF2 has dispersion. The cell keeps the untreated lattice, so a modified layer can be strained. Energies have no zero-point, thermal or spin–orbit terms, and none is a barrier. Against measurements, r²SCAN+rVV10 overbound atoms on metals by a mean 12% of their bonds (28% for halogens), where RPBE erred by 5%, and its shifts of levels were off by 38%. Both missed our marks. No binding energy was checked on a semiconductor."], "members": [{"member": "0.8 per nm², or 1/6 for each (1×1) cell of the unreconstructed face", "note": "Back bonds broken in the cell: 1. Added atoms that lie beneath a neighbour: 0. Atoms other than H, N, O, S and halogens that lie over 1.2 Å from the starting places that they best match: 1 Si (up to 1.4 Å). Still whole: 0 of the 1 HCl.", "r²SCAN+rVV10": -0.46, "RPBE": -0.01, "rev-vdW-DF2": -0.45, "HSE06": -0.2}, {"member": "1.6 per nm², or 1/3 for each (1×1) cell of the unreconstructed face", "note": "Back bonds broken in the cell: 3. Added atoms that lie beneath a neighbour: 0. Atoms other than H, N, O, S and halogens that lie over 1.2 Å from the starting places that they best match: 1 Si (up to 4.8 Å; 1 lifted by over 1.5 Å, and at most 2.1). Still whole: 0 of the 2 HCl. New bonds among the surface's own atoms: 1 Si–Si.", "r²SCAN+rVV10": -0.69, "RPBE": -0.28, "rev-vdW-DF2": -0.62, "HSE06": -0.48}, {"member": "2.4 per nm², or 1/2 for each (1×1) cell of the unreconstructed face", "note": "Back bonds broken in the cell: 3. Added atoms that lie beneath a neighbour: 0. Atoms other than H, N, O, S and halogens that lie over 1.2 Å from the starting places that they best match: 2 Si (up to 4.9 Å; 2 lifted by over 1.5 Å, and at most 3.7). Still whole: 0 of the 3 HCl.", "r²SCAN+rVV10": -0.69, "RPBE": -0.39, "rev-vdW-DF2": -0.65, "HSE06": -0.52}, {"member": "3.2 per nm², or 2/3 for each (1×1) cell of the unreconstructed face", "note": "Back bonds broken in the cell: 5. Added atoms that lie beneath a neighbour: 0. Atoms other than H, N, O, S and halogens that lie over 1.2 Å from the starting places that they best match: 3 Si (up to 5.0 Å; 3 lifted by over 1.5 Å, and at most 3.6). Still whole: 0 of the 4 HCl. New bonds among the surface's own atoms: 1 Si–Si.", "r²SCAN+rVV10": -0.69, "RPBE": -0.4, "rev-vdW-DF2": -0.64, "HSE06": -0.53}, {"member": "4.8 per nm², or 1 for each (1×1) cell of the unreconstructed face", "note": "Back bonds broken in the cell: 6. Added atoms that lie beneath a neighbour: 0. Atoms other than H, N, O, S and halogens that lie over 1.2 Å from the starting places that they best match: 4 Si (up to 4.1 Å; 4 lifted by over 1.5 Å, and at most 2.2). Still whole: 0 of the 6 HCl.", "r²SCAN+rVV10": -0.71, "RPBE": -0.31, "rev-vdW-DF2": -0.66, "HSE06": -0.49}], "agreement": {"margin": 0.03, "all methods": {"on_each_member's_sign": {"agree": 4, "disagree": 0, "too_close_to_tell": 1}, "on_each_pair's_order": {"agree": 4, "disagree": 0, "too_close_to_tell": 6}}, "RPBE against r²SCAN+rVV10": {"on_each_member's_sign": {"agree": 4, "disagree": 0, "too_close_to_tell": 1}, "on_each_pair's_order": {"agree": 4, "disagree": 0, "too_close_to_tell": 6}, "mean_difference": 0.37, "mean_absolute_difference_as_percent_of_the_mean_size": 57.1, "mean_absolute_difference_in_changes_between_members_as_percent_of_their_mean_size": 86.0}, "rev-vdW-DF2 against r²SCAN+rVV10": {"on_each_member's_sign": {"agree": 5, "disagree": 0}, "on_each_pair's_order": {"agree": 4, "disagree": 0, "too_close_to_tell": 6}, "mean_difference": 0.044, "mean_absolute_difference_as_percent_of_the_mean_size": 6.8, "mean_absolute_difference_in_changes_between_members_as_percent_of_their_mean_size": 26.0}, "HSE06 against r²SCAN+rVV10": {"on_each_member's_sign": {"agree": 5, "disagree": 0}, "on_each_pair's_order": {"agree": 4, "disagree": 0, "too_close_to_tell": 6}, "mean_difference": 0.204, "mean_absolute_difference_as_percent_of_the_mean_size": 31.5, "mean_absolute_difference_in_changes_between_members_as_percent_of_their_mean_size": 50.0}}}, {"quantity": "the rise of the vacuum level over the slab's inside, in eV", "methods_and_checks": ["r²SCAN+rVV10, on the lowest structures that a search on learned potentials and DFT's relaxations found. A mean or a change counts from the starting surface. RPBE, rev-vdW-DF2 and HSE06 are single points on the r²SCAN+rVV10 structures and lattice, and of those only rev-vdW-DF2 has dispersion. The cell keeps the untreated lattice, so a modified layer can be strained. Energies have no zero-point, thermal or spin–orbit terms, and none is a barrier. Against measurements, r²SCAN+rVV10 overbound atoms on metals by a mean 12% of their bonds (28% for halogens), where RPBE erred by 5%, and its shifts of levels were off by 38%. Both missed our marks. No binding energy was checked on a semiconductor. A rebuilt layer's shift of levels depends on the structure that its search ended in, which all the methods share. In 76 such layers a second search moved it by a mean 22% (0.24 eV) in r²SCAN+rVV10, and by up to 2 eV, with a change of sign. It moved 78 plain overlayers' shifts by a mean 4%, and seven of those by 0.05 to 0.5 eV."], "members": [{"member": "0.8 per nm², or 1/6 for each (1×1) cell of the unreconstructed face", "r²SCAN+rVV10": 0.21, "RPBE": 0.2, "rev-vdW-DF2": 0.2, "HSE06": 0.22}, {"member": "1.6 per nm², or 1/3 for each (1×1) cell of the unreconstructed face", "r²SCAN+rVV10": 0.33, "RPBE": 0.33, "rev-vdW-DF2": 0.33, "HSE06": 0.36}, {"member": "2.4 per nm², or 1/2 for each (1×1) cell of the unreconstructed face", "r²SCAN+rVV10": 0.33, "RPBE": 0.33, "rev-vdW-DF2": 0.32, "HSE06": 0.35}, {"member": "3.2 per nm², or 2/3 for each (1×1) cell of the unreconstructed face", "r²SCAN+rVV10": 0.56, "RPBE": 0.55, "rev-vdW-DF2": 0.55, "HSE06": 0.6}, {"member": "4.8 per nm², or 1 for each (1×1) cell of the unreconstructed face", "r²SCAN+rVV10": 0.81, "RPBE": 0.78, "rev-vdW-DF2": 0.79, "HSE06": 0.87}], "agreement": {"margin": 0.03, "all methods": {"on_each_member's_sign": {"agree": 5, "disagree": 0}, "on_each_pair's_order": {"agree": 9, "disagree": 0, "too_close_to_tell": 1}}, "RPBE against r²SCAN+rVV10": {"on_each_member's_sign": {"agree": 5, "disagree": 0}, "on_each_pair's_order": {"agree": 9, "disagree": 0, "too_close_to_tell": 1}, "mean_difference": -0.01, "mean_absolute_difference_as_percent_of_the_mean_size": 2.2, "mean_absolute_difference_in_changes_between_members_as_percent_of_their_mean_size": 4.9}, "rev-vdW-DF2 against r²SCAN+rVV10": {"on_each_member's_sign": {"agree": 5, "disagree": 0}, "on_each_pair's_order": {"agree": 9, "disagree": 0, "too_close_to_tell": 1}, "mean_difference": -0.01, "mean_absolute_difference_as_percent_of_the_mean_size": 2.2, "mean_absolute_difference_in_changes_between_members_as_percent_of_their_mean_size": 2.8}, "HSE06 against r²SCAN+rVV10": {"on_each_member's_sign": {"agree": 5, "disagree": 0}, "on_each_pair's_order": {"agree": 9, "disagree": 0, "too_close_to_tell": 1}, "mean_difference": 0.032, "mean_absolute_difference_as_percent_of_the_mean_size": 7.1, "mean_absolute_difference_in_changes_between_members_as_percent_of_their_mean_size": 8.4}}}, {"quantity": "the energy to take off SiHCl₂(g), in eV", "methods_and_checks": ["r²SCAN+rVV10. Each value is one local removal from the lowest structure that a search found, with ligands from within 5 Å. What stays behind was only relaxed, so a value is an upper bound, and can jump by several eV between members with the atom that was within reach and how well its hole heals. All the methods share those structures, so their agreement doesn't make such a jump a trend in etching. None has been checked against a measurement. RPBE, rev-vdW-DF2 and HSE06 are single points on the r²SCAN+rVV10 structures and lattice, and of those only rev-vdW-DF2 has dispersion. The cell keeps the untreated lattice, so a modified layer can be strained. Energies have no zero-point, thermal or spin–orbit terms, and none is a barrier."], "members": [{"member": "1.6 per nm², or 1/3 for each (1×1) cell of the unreconstructed face", "note": "Bonds cut: 1 Si–Si. It had 3 of its 3 ligands already.", "r²SCAN+rVV10": 3.0, "RPBE": 2.24, "rev-vdW-DF2": 2.98, "HSE06": 2.72}, {"member": "2.4 per nm², or 1/2 for each (1×1) cell of the unreconstructed face", "note": "Bonds cut: 1 Si–Si. It had 3 of its 3 ligands already.", "r²SCAN+rVV10": 3.19, "RPBE": 2.68, "rev-vdW-DF2": 3.21, "HSE06": 3.03}, {"member": "3.2 per nm², or 2/3 for each (1×1) cell of the unreconstructed face", "note": "Bonds cut: 1 Si–Si. It had 3 of its 3 ligands already.", "r²SCAN+rVV10": 3.06, "RPBE": 2.52, "rev-vdW-DF2": 3.08, "HSE06": 2.88}, {"member": "4.8 per nm², or 1 for each (1×1) cell of the unreconstructed face", "note": "Bonds cut: 1 Si–Si. It had 3 of its 3 ligands already.", "r²SCAN+rVV10": 2.9, "RPBE": 1.78, "rev-vdW-DF2": 2.89, "HSE06": 2.43}], "agreement": {"margin": 0.03, "all methods": {"on_each_member's_sign": {"agree": 4, "disagree": 0}, "on_each_pair's_order": {"agree": 6, "disagree": 0}}, "RPBE against r²SCAN+rVV10": {"on_each_member's_sign": {"agree": 4, "disagree": 0}, "on_each_pair's_order": {"agree": 6, "disagree": 0}, "mean_difference": -0.732, "mean_absolute_difference_as_percent_of_the_mean_size": 24.1, "mean_absolute_difference_in_changes_between_members_as_percent_of_their_mean_size": 220.4}, "rev-vdW-DF2 against r²SCAN+rVV10": {"on_each_member's_sign": {"agree": 4, "disagree": 0}, "on_each_pair's_order": {"agree": 6, "disagree": 0}, "mean_difference": 0.0025, "mean_absolute_difference_as_percent_of_the_mean_size": 0.6, "mean_absolute_difference_in_changes_between_members_as_percent_of_their_mean_size": 16.1}, "HSE06 against r²SCAN+rVV10": {"on_each_member's_sign": {"agree": 4, "disagree": 0}, "on_each_pair's_order": {"agree": 6, "disagree": 0}, "mean_difference": -0.272, "mean_absolute_difference_as_percent_of_the_mean_size": 9.0, "mean_absolute_difference_in_changes_between_members_as_percent_of_their_mean_size": 110.8}}}, {"quantity": "the energy to take off SiCl₂(g), in eV", "methods_and_checks": ["r²SCAN+rVV10. Each value is one local removal from the lowest structure that a search found, with ligands from within 5 Å. What stays behind was only relaxed, so a value is an upper bound, and can jump by several eV between members with the atom that was within reach and how well its hole heals. All the methods share those structures, so their agreement doesn't make such a jump a trend in etching. None has been checked against a measurement. RPBE, rev-vdW-DF2 and HSE06 are single points on the r²SCAN+rVV10 structures and lattice, and of those only rev-vdW-DF2 has dispersion. The cell keeps the untreated lattice, so a modified layer can be strained. Energies have no zero-point, thermal or spin–orbit terms, and none is a barrier."], "members": [{"member": "1.6 per nm², or 1/3 for each (1×1) cell of the unreconstructed face", "note": "Bonds cut: 1 Si–Si and 1 Si–H. It had 2 of its 2 ligands already.", "r²SCAN+rVV10": 1.97, "RPBE": 1.04, "rev-vdW-DF2": 1.66, "HSE06": 1.54}, {"member": "2.4 per nm², or 1/2 for each (1×1) cell of the unreconstructed face", "note": "Bonds cut: 1 Si–Si and 1 Si–H. It had 2 of its 2 ligands already.", "r²SCAN+rVV10": 1.88, "RPBE": 1.16, "rev-vdW-DF2": 1.57, "HSE06": 1.55}, {"member": "3.2 per nm², or 2/3 for each (1×1) cell of the unreconstructed face", "note": "Bonds cut: 1 Si–Si and 1 Si–H. It had 2 of its 2 ligands already.", "r²SCAN+rVV10": 1.9, "RPBE": 1.16, "rev-vdW-DF2": 1.59, "HSE06": 1.55}, {"member": "4.8 per nm², or 1 for each (1×1) cell of the unreconstructed face", "note": "Bonds cut: 1 Si–Si and 1 Si–H. It had 2 of its 2 ligands already.", "r²SCAN+rVV10": 1.96, "RPBE": 0.68, "rev-vdW-DF2": 1.64, "HSE06": 1.33}], "agreement": {"margin": 0.03, "all methods": {"on_each_member's_sign": {"agree": 4, "disagree": 0}, "on_each_pair's_order": {"agree": 0, "disagree": 4, "too_close_to_tell": 2}}, "RPBE against r²SCAN+rVV10": {"on_each_member's_sign": {"agree": 4, "disagree": 0}, "on_each_pair's_order": {"agree": 0, "disagree": 4, "too_close_to_tell": 2}, "mean_difference": -0.917, "mean_absolute_difference_as_percent_of_the_mean_size": 47.6, "mean_absolute_difference_in_changes_between_members_as_percent_of_their_mean_size": 566.7}, "rev-vdW-DF2 against r²SCAN+rVV10": {"on_each_member's_sign": {"agree": 4, "disagree": 0}, "on_each_pair's_order": {"agree": 4, "disagree": 0, "too_close_to_tell": 2}, "mean_difference": -0.312, "mean_absolute_difference_as_percent_of_the_mean_size": 16.2, "mean_absolute_difference_in_changes_between_members_as_percent_of_their_mean_size": 9.1}, "HSE06 against r²SCAN+rVV10": {"on_each_member's_sign": {"agree": 4, "disagree": 0}, "on_each_pair's_order": {"agree": 0, "disagree": 2, "too_close_to_tell": 4}, "mean_difference": -0.435, "mean_absolute_difference_as_percent_of_the_mean_size": 22.6, "mean_absolute_difference_in_changes_between_members_as_percent_of_their_mean_size": 297.0}}}, {"quantity": "the energy to take off SiCl₄(g), in eV", "methods_and_checks": ["r²SCAN+rVV10. Each value is one local removal from the lowest structure that a search found, with ligands from within 5 Å. What stays behind was only relaxed, so a value is an upper bound, and can jump by several eV between members with the atom that was within reach and how well its hole heals. All the methods share those structures, so their agreement doesn't make such a jump a trend in etching. None has been checked against a measurement. RPBE, rev-vdW-DF2 and HSE06 are single points on the r²SCAN+rVV10 structures and lattice, and of those only rev-vdW-DF2 has dispersion. The cell keeps the untreated lattice, so a modified layer can be strained. Energies have no zero-point, thermal or spin–orbit terms, and none is a barrier."], "members": [{"member": "3.2 per nm², or 2/3 for each (1×1) cell of the unreconstructed face", "note": "Bonds cut: 1 Si–Si, 1 Si–H and 2 Si–Cl. It had 2 of its 4 ligands, and took 2 from other atoms. With the rest in its lowest known form it would be -0.14 eV in r²SCAN+rVV10.", "r²SCAN+rVV10": 0.3, "RPBE": -0.11, "rev-vdW-DF2": 0.38, "HSE06": -0.03}, {"member": "4.8 per nm², or 1 for each (1×1) cell of the unreconstructed face", "note": "Bonds cut: 1 Si–H, 1 Si–Si and 2 Si–Cl. It had 2 of its 4 ligands, and took 2 from other atoms.", "r²SCAN+rVV10": 2.28, "RPBE": 1.04, "rev-vdW-DF2": 2.12, "HSE06": 1.68}], "agreement": {"margin": 0.03, "all methods": {"on_each_member's_sign": {"agree": 1, "disagree": 1}, "on_each_pair's_order": {"agree": 1, "disagree": 0}}, "RPBE against r²SCAN+rVV10": {"on_each_member's_sign": {"agree": 1, "disagree": 1}, "on_each_pair's_order": {"agree": 1, "disagree": 0}, "mean_difference": -0.825, "mean_absolute_difference_as_percent_of_the_mean_size": 64.0, "mean_absolute_difference_in_changes_between_members_as_percent_of_their_mean_size": 41.9}, "rev-vdW-DF2 against r²SCAN+rVV10": {"on_each_member's_sign": {"agree": 2, "disagree": 0}, "on_each_pair's_order": {"agree": 1, "disagree": 0}, "mean_difference": -0.04, "mean_absolute_difference_as_percent_of_the_mean_size": 9.3, "mean_absolute_difference_in_changes_between_members_as_percent_of_their_mean_size": 12.1}, "HSE06 against r²SCAN+rVV10": {"on_each_member's_sign": {"agree": 1, "disagree": 0, "too_close_to_tell": 1}, "on_each_pair's_order": {"agree": 1, "disagree": 0}, "mean_difference": -0.465, "mean_absolute_difference_as_percent_of_the_mean_size": 36.0, "mean_absolute_difference_in_changes_between_members_as_percent_of_their_mean_size": 13.6}}}]}